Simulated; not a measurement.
{"formula": "Sr4OCl6", "space_group": "P6_3mc", "property": "orbital make-up of the electronic states", "method": {"name": "r²SCAN+rVV10, with Löwdin's projections of the states", "program": "our DFT code", "known_error": "In our tests on 61 crystals, our DFT code and VASP agreed within 0.05 eV on a centre and 1 point on a share nine times in ten, but another choice of orbitals often changes a share by 10 to 60% of itself, and typically moves a centre by 0.1 eV, or by 0.3 for an early metal's d and 0.7 for a metal's p."}, "notes": ["Our DFT code projects the states on free atoms' orbitals, made orthogonal by Löwdin's method, and our own script averages over energy, so counts and shares are approximate.", "A shell's centre is the mean energy of the middle 80% of its filled states, over all its element's atoms, and its marks are the means around their 10% and 90% points. Its count includes its share of the bonds, so a formally empty shell has one too.", "What a shell has below the lowest energy that is counted, as in the 2s bands of N, O and F, is left out, so its count can be short.", "Energies are from the valence-band top, and states are counted down to −12 eV. A shell may have gaps between its marks, so its centre is a mean and needn't be a level. Weight in a distant band can pull a mark far out, and the centre too.", "The shares of the highest filled and the lowest empty state are means over any states that are degenerate with them. Those within 0.3 eV can differ, since a flatter band nearby can outweigh that state.", "The empty d shell of Sr is projected on for the shares, and not for the counts.", "The d shell of Sr is wide enough to take in part of the neighbours' states, so its weight in the filled states can be too high.", "The remaining notes are on the crystal's structure and ground state.", "The gap of a halide in r²SCAN+rVV10 is typically 25 to 35% too narrow, by our tests."], "caution": "Some of these results are doubtful; see the notes after them.", "structure": {"cell": {"a": 9.436, "c": 7.162}, "sites": [["Sr", "2b", "1/3", "2/3", 0], ["Sr", "6c", 0.1964, 0.8036, 0.4313], ["O", "2b", "1/3", "2/3", 0.3271], ["Cl", "6c", 0.1401, 0.8599, 0.0387], ["Cl", "6c", 0.4672, 0.5328, 0.7196]], "relaxed_in": "r²SCAN+rVV10", "starting_structure": "a measured one from the Crystallography Open Database"}, "values": {"filled_shells": {"O 2p": {"electrons_per_atom": 5.4, "centre_eV": -0.17, "lower_mark_eV": -0.8, "upper_mark_eV": 0.0}, "Cl 3p": {"electrons_per_atom": 5.8, "centre_eV": -2.07, "lower_mark_eV": -3.0, "upper_mark_eV": -1.3}}, "shares_within_0.3_eV_of_the_valence_band_top_percent": {"O 2p": 76, "Cl 3p": 10, "Sr 4d": 10, "the rest": 4}, "shares_within_0.3_eV_of_the_conduction_band_bottom_percent": {"Sr 4d": 8, "Cl 3p": 2, "the rest": 90}, "shares_of_the_highest_filled_state_percent": {"O 2p": 76, "Cl 3p": 13, "Sr 4d": 8, "the rest": 3}, "shares_of_the_lowest_empty_state_percent": {"Sr 4d": 5, "the rest": 95}}, "ground_state": {"method": "r²SCAN+rVV10", "program": "our DFT code", "energy_above_hull_meV_per_atom": 0, "magnetic_order": "none"}, "notes_on_the_results": {"notes": ["The rest of the states lies in shells that aren't named, such as most elements' outer s, or in no orbital, as between the atoms. At the conduction-band bottom it is so large that the named shells are a poor description. Most metals' empty p shells aren't projected on, so their neighbours' counts and shares take in part of that weight."]}, "run_times": {"this_property": ["Our DFT code, r²SCAN+rVV10 single point with density of states, 2 runs (22 atoms, 36 k-points, 392-point k-mesh for the density of states): 48 to 61 s each on 16 vCPUs (AMD EPYC).", "Of these, the runs added for the analysis of the shells (methods run: r²SCAN+rVV10) used 13 vCPU-minutes.", "Of these, the runs added for the analysis of the band edges (methods run: r²SCAN+rVV10) used 16 vCPU-minutes.", "A calculation may also rest on runs that weren't added for it."]}}